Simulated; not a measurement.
{"formula": "Bi14Mo5O36", "space_group": "C2", "property": "relaxed structure and formation energy", "method": {"name": "r²SCAN", "program": "dft", "known_error": "On oxides and halides in our tests, it missed measured formation enthalpies by 0.07 eV per atom and volumes by 1% on average. Its competing phases and elements may have used one too. Put on one zero, their energies agreed within 0.13 meV per atom in nine of ten, but about one magnetic run in fifty ended in another state."}, "notes": ["The values with spin–orbit coupling rest on a further run, with no atom moved. All the others leave it out. In our tests on four compounds of Pb, formation energies lay 0.12 eV per atom below measured enthalpies on average without the coupling, and 0.03 below with it.", "The hull is built from a list of measured and predicted phases of these elements, in the same method. Most of those were relaxed by a learned potential and then loosely by DFT, which in a few left the potential's cell as it was.", "In our tests the cohesive energies of 22 transition metals missed by 0.4 eV per atom on average, and a compound carries its elements' errors in proportion.", "Without spin–orbit coupling, which lowers free atoms of Tl, Pb, Bi and Po, the cohesive energy is too high.", "A label such as Bi1 counts that element's sites, in the structure's order.", "The formation energy is relative to rhombohedral Bi, bcc Mo and O₂ molecules.", "Our list of phases has no other structure of this formula, so none was compared."], "values": {"formation_energy_eV_per_atom": -1.665, "energy_above_hull_meV_per_atom": 1, "cohesive_energy_eV_per_atom": 4.62, "band_gap_eV": 2.85, "gap_is_direct": true, "least_direct_gap_eV": 2.85, "density_g_per_cm3": 7.92, "volume_Å3_per_atom": 15.17, "magnetic_order": "none", "formation_energy_with_spin_orbit_eV_per_atom": -1.544, "band_gap_with_spin_orbit_eV": 2.75, "least_direct_gap_with_spin_orbit_eV": 2.79, "dimensions_of_bonding": 3, "is_polar": true, "nearest_neighbours_Å": {"Mo–O": 1.75, "Bi–O": 2.08}, "neighbours": {"Bi1 and Bi3": "8 O at 2.23 to 2.87 Å", "Bi2": "8 O at 2.22 to 3.03 Å", "Bi4": "7 O at 2.22 to 2.95 Å [1 more O at 3.44 Å]", "Bi5": "7 O (2 at 2.16 to 2.17, 3 at 2.45 to 2.47 and 2 at 2.86 to 2.89 Å, the nearest two 89° apart) [1 more O at 3.46 Å]", "Bi6": "8 O (4 at 2.14 to 2.38 and 4 at 2.83 to 3.02 Å) [1 more O at 3.55 Å]", "Bi7": "5 O (3 at 2.08 to 2.19 and 2 at 2.47 to 2.64 Å) [1 more O at 3.05 Å]", "Mo1 and Mo2": "4 O at 1.75 to 1.79 Å [MoO₄ tetrahedron, angles 104 to 122°]", "Mo3": "5 O (4 at 1.77 to 1.82 and 1 at 2.43 Å) [1 more O at 2.66 Å]", "O1, O8 and O13": "4 Bi at 2.22 to 2.52 Å", "O2": "4 Bi (2 at 2.22 and 2 at 2.49 Å, the nearest two 115° apart)", "O3, O4, O5, O6, O11, O14 and O16": "1 Mo at 1.77 to 1.82 Å and 2 Bi at 2.47 to 2.87 Å", "O7": "4 Bi (2 at 2.25, 1 at 2.28 and 1 at 2.67 Å)", "O9": "1 Mo at 1.75 Å and 2 Bi at 2.95 and 3.03 Å", "O10": "2 Mo at 1.78 and 2.43 Å (134° apart) and 2 Bi at 2.85 and 2.89 Å", "O12 and O19": "4 Bi (3 at 2.16 to 2.38 and 1 at 2.97 to 3.02 Å)", "O15": "1 Mo at 1.78 Å and 2 Bi at 2.47 and 3.00 Å", "O17": "3 Bi (1 at 2.08, 1 at 2.20 and 1 at 2.34 Å)", "O18": "4 Bi (2 at 2.14 to 2.17, 1 at 2.45 and 1 at 2.83 Å, the nearest two 116° apart)"}, "shortest_distances_of_other_pairs_Å": {"Bi–Bi": 3.52, "Bi–Mo": 3.84, "Mo–Mo": 3.89}, "lowest_mixture_of_other_formulas": [{"formula": "Bi10Mo3O24", "space_group": "C2", "share_of_atoms": 0.673, "formation_energy_eV_per_atom": -1.628, "structure_is_from": "the Materials Project"}, {"formula": "Bi2MoO6", "space_group": "Pca2_1", "share_of_atoms": 0.327, "formation_energy_eV_per_atom": -1.745, "structure_is_from": "the Materials Project"}], "energy_above_that_mixture_meV_per_atom": 1}, "structure": {"cell": {"a": 34.482, "b": 5.665, "c": 8.664, "beta": 99.48}, "sites": [["Bi", "4c", 0.0263, 0, 0.327], ["Bi", "4c", 0.0518, 0.5, 0.6067], ["Bi", "4c", 0.1049, 0.4772, 0.2676], ["Bi", "4c", 0.1301, 0.9735, 0.557], ["Bi", "4c", 0.1805, 0.0077, 0.2252], ["Bi", "4c", 0.2101, 0.5616, 0.5322], ["Bi", "4c", 0.2414, 0.0032, 0.8111], ["Mo", "2a", 0, 0.4906, 0], ["Mo", "4c", 0.0813, 0.9862, 0.94], ["Mo", "4c", 0.1611, 0.5157, 0.9007], ["O", "2b", 0, 0.2136, 0.5], ["O", "2b", 0, 0.7106, 0.5], ["O", "4c", 0.0137, 0.3199, 0.8451], ["O", "4c", 0.0393, 0.6707, 0.0896], ["O", "4c", 0.0451, 0.8552, 0.7942], ["O", "4c", 0.0683, 0.1389, 0.1049], ["O", "4c", 0.0733, 0.2666, 0.4287], ["O", "4c", 0.0764, 0.7555, 0.4466], ["O", "4c", 0.1052, 0.1895, 0.8351], ["O", "4c", 0.1181, 0.7768, 0.0165], ["O", "4c", 0.1282, 0.6139, 0.7291], ["O", "4c", 0.1497, 0.2128, 0.3777], ["O", "4c", 0.1525, 0.7272, 0.3924], ["O", "4c", 0.1559, 0.3711, 0.0839], ["O", "4c", 0.1918, 0.3157, 0.819], ["O", "4c", 0.195, 0.7467, 0.9577], ["O", "4c", 0.198, 0.9095, 0.6251], ["O", "4c", 0.2317, 0.7313, 0.3422], ["O", "4c", 0.2329, 0.2142, 0.3064]], "relaxed_in": "r²SCAN", "before_relaxation": {"source": "a calculated one from the Materials Project", "space_group": "C2", "cell": {"a": 34.898, "b": 5.733, "c": 8.766, "beta": 99.89}, "sites": [["Bi", "4c", 0.0272, 0, 0.331], ["Bi", "4c", 0.0515, 0.504, 0.6115], ["Bi", "4c", 0.1041, 0.4789, 0.2727], ["Bi", "4c", 0.1306, 0.9803, 0.5604], ["Bi", "4c", 0.1796, 0.0087, 0.2288], ["Bi", "4c", 0.2106, 0.5661, 0.5322], ["Bi", "4c", 0.2422, 0.0073, 0.8117], ["Mo", "2a", 0, 0.4944, 0], ["Mo", "4c", 0.0789, 0.9917, 0.9465], ["Mo", "4c", 0.1622, 0.5291, 0.9025], ["O", "2b", 0, 0.2365, 0.5], ["O", "2b", 0, 0.7323, 0.5], ["O", "4c", 0.0201, 0.311, 0.8661], ["O", "4c", 0.0374, 0.6646, 0.1191], ["O", "4c", 0.041, 0.8361, 0.8178], ["O", "4c", 0.0708, 0.1357, 0.1259], ["O", "4c", 0.0745, 0.2733, 0.4399], ["O", "4c", 0.0763, 0.7634, 0.4513], ["O", "4c", 0.0996, 0.1828, 0.8236], ["O", "4c", 0.1176, 0.7881, 0.0176], ["O", "4c", 0.1276, 0.6146, 0.731], ["O", "4c", 0.1501, 0.2221, 0.3834], ["O", "4c", 0.1524, 0.7342, 0.3939], ["O", "4c", 0.1547, 0.3745, 0.0779], ["O", "4c", 0.1935, 0.3298, 0.8208], ["O", "4c", 0.1962, 0.7638, 0.9635], ["O", "4c", 0.1981, 0.9155, 0.6252], ["O", "4c", 0.2311, 0.7407, 0.3399], ["O", "4c", 0.2324, 0.2212, 0.3082]]}}, "notes_on_the_results": {"notes": ["DFT reaches this structure both by itself and after a learned potential has taken the relaxation's first steps. No distortion of lower symmetry was looked for, except any that an order of spins or orbitals brings, so the crystal may be unstable against one.", "Through its 5 to 8 O, each Bi shares edges with 3 to 10 Bi and 0 to 1 Mo, and corners with 0 to 4 Bi and 1 to 4 Mo. Through its 4 O, Mo1 shares corners with 8 Bi. Through its 4 O, Mo2 shares corners with 8 Bi and 1 Mo (Mo–O–Mo 134°). Through its 5 O, Mo3 shares edges with 2 Bi, and corners with 6 Bi and 1 Mo (Mo–O–Mo 134°).", "The relaxed crystal is itself among the listed phases, one from the Materials Project, and the Materials Project or the COD lists a sample in its space group.", "No moments survive from a start with parallel spins.", "The band gap is direct, at the zone-boundary point k = (1, 0, −0.5). The conduction bands are as low at a point near k = (0.52, 0, −0.39), to within 0.01 eV. Here k is in the reciprocal axes of the conventional cell.", "Without spin–orbit coupling, a wide gap in r²SCAN of an oxide of Bi is typically within about 10% of the measured edge of absorption."]}, "run_times": {"relaxation_and_ground_state": ["The learned potential PET-MAD, first guess at the structure, which DFT may not use (55 atoms): 32 s on 4 vCPUs (AMD EPYC).", "r²SCAN single point, 2 runs (55 atoms, 15 k-points, spin-polarised): 1.9 to 2.3 min each on 4 vCPUs (Intel Xeon 6975P-C).", "r²SCAN single point (55 atoms, 15 k-points): 20 s on 16 vCPUs (AMD EPYC).", "r²SCAN relaxation, 3 runs (55 atoms, 15 k-points): from 90 s (4 steps) to 5.0 min (12 steps) on 4 vCPUs (Intel Xeon), summing to 11 min.", "r²SCAN relaxation (55 atoms, 60 k-points, 2 steps): 95 s on 16 vCPUs (Intel Xeon).", "r²SCAN single point with band energies, 3 runs (55 atoms, 15 k-points): from 40 s (bands at 22 k-points) to 77 s (bands at 47 k-points) on 16 vCPUs (AMD EPYC), summing to 2.8 min.", "r²SCAN+SOC single point with band energies (55 atoms, 15 k-points, bands at 11 k-points): 2.0 min on 16 vCPUs (AMD EPYC).", "Together these used 2.8 vCPU-hours."]}}